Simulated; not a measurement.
{"formula": "Ba6Sn2NS", "space_group": "Fm-3m", "property": "optical response and colour of a metal", "method": {"name": "r²SCAN+rVV10", "program": "dft", "known_error": "In our tests on 21 metals, its reflectance near 633 nm missed the measured one by 4 percentage points in the median, but by 19 to 28 in copper, TiN and AuAl₂, and in an earlier test by 38 in VN."}, "notes": ["The spectrum is that of independent particles, without local fields or spin–orbit coupling. The free electrons' damping isn't calculated, but taken as 0.1 eV. The transitions between bands are smeared by 0.1 eV, and their lifetimes, which would smooth peaks and dips, are left out.", "A reflectance is a flat surface's at normal incidence, and the colour is that of its mirror reflection in daylight. They and ε are means over polarisations. The film is free-standing and has that mean ε, and the sunlight is AM1.5G. The sphere is far smaller than the wavelength, and a value for a range is a mean over photon energy. The dip is the lowest clear local minimum from 390 to 750 nm, and its place is only rough.", "These are the figures of the magnetic order that is given, and can change much with that order. The plasma energy and colour can be far off if the moments are false.", "The lowest plasmon is taken as the first energy at which ε₁ rises through zero with an ε₂ under 2, or under 5 if that zero is sharp. The strongest peak of energy loss can lie far higher."], "caution": "The crystal's structure or ground state is in some doubt; see the notes after the results.", "values": {"unscreened_plasma_energy_of_free_electrons_eV": 1.86, "lowest_plasmon_eV": 4.15, "interband_onset_eV": null, "width_of_clear_window_above_plasmon_eV": 0.0, "reflectance_percent": {"450 nm": 41, "550 nm": 36, "633 nm": 33, "650 nm": 33}, "permittivity_at_633_nm": {"ε1": 9.1, "ε2": 7.8}, "dip_in_reflectance": {"wavelength_nm": 410, "reflectance_percent": 37}, "interband_ε2": {"0.5 eV": 8.3, "0.75 eV": 3.1, "1 eV": 0.9, "1.25 eV": 3.0, "1.5 eV": 5.3, "2 eV": 8.0, "3 eV": 8.9, "5 eV": 3.3}, "colour_CIELAB": {"L*": 67, "a*": -2, "b*": -5, "C*": 6}, "sunlight_absorbed_by_an_opaque_piece_percent": 66, "daylight_through_a_10_nm_film_percent": 39, "absorption_of_a_small_sphere_in_water_um2_per_um3": {"400 to 700 nm": 15, "700 to 1350 nm": 3.5}, "mean_interband_ε2_from_800_to_2500_nm": 3.5}, "structure": {"cell": {"a": 11.463}, "sites": [["Ba", "24e", 0.2359, 0, 0], ["Sn", "8c", 0.25, 0.25, 0.25], ["N", "4a", 0, 0, 0], ["S", "4b", 0.5, 0.5, 0.5]], "relaxed_in": "r²SCAN+rVV10", "starting_structure": "a calculated one from the Alexandria database"}, "ground_state": {"method": "r²SCAN+rVV10", "program": "dft", "energy_above_hull_meV_per_atom": 84, "magnetic_order": "ferromagnetic", "kind_of_order_is_decided_in_this_method": false}, "notes_on_the_results": {"notes": ["The mean ε₁ first rises through zero at 0.82 eV, but with an ε₂ of 2.6 that is too damped to count as a plasmon. With such a loss a zero counts only if its width is under a fifth of its energy, and this one's width is 0.18 eV, which depends on the assumed damping. The lowest zero that is sharp, or has little loss, is the plasmon at 4.15 eV.", "Up to 8 eV, the mean ε₂ of the transitions between bands has local peaks of 13 at 2.6 eV, 5.2 at 4.5 eV and 5.7 at 6.3 eV. It is already over 1 at 0.3 eV, the lowest energy that is looked at, so no onset is given. It is over 1 at the plasmon, so no clear window, in which it would stay under 1, opens there.", "Between 0.5 and 5 eV, a small sphere of it in water absorbs with its most prominent peak at 4.88 eV, where its cross-section for each volume is 83 μm² per μm³ and ε is −0.43 + 3.6i. The sphere's plasmon needs ε₁ near −3.5 and a small ε₂.", "The remaining notes are on the crystal's structure and ground state.", "The magnetic order is undecided, since the lowest states are too close to rank with confidence. DFT often gives a metal weak moments that the real one lacks, so this one's may not be real."]}, "run_times": {"this_property": ["r²SCAN+rVV10 single point with independent-particle optics (10 atoms, 6×6×6 k-mesh, 179 bands, k·p interpolation between the k-points, spin-polarised): 1.7 min on 4 vCPUs (AMD EPYC)."]}}